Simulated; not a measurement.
{"formula": "Sr3CuZn3", "space_group": "C2/m", "property": "electric field gradients and quadrupole couplings", "method": {"name": "r²SCAN", "program": "dft", "known_error": "In our tests on 74 crystals, 83 quadrupole couplings of various elements lay typically 10% from the measured ones, and within 25% four times in five, though small ones can be far off."}, "notes": ["The gradients are for atoms at rest. Vzz is the tensor's principal value of largest size. A coupling is the size of eQVzz/h, for the isotope's tabulated quadrupole moment Q (Stone, IAEA, INDC(NDS)-0833, 2021). A site's number counts its element's sites in the structure's order."], "caution": "Some of these results are doubtful; see the notes after them.", "values": {"sites": {"Sr1": {"Vzz_1e21_V_per_m2": 2.94, "asymmetry": 0.04, "isotope": "87Sr", "quadrupole_coupling_size_MHz": 21.7, "highest_NQR_line_MHz": 3.61}, "Sr2": {"Vzz_1e21_V_per_m2": 2.17, "asymmetry": 0.36, "isotope": "87Sr", "quadrupole_coupling_size_MHz": 16.0, "highest_NQR_line_MHz": 2.64}, "Sr3": {"Vzz_1e21_V_per_m2": 3.0, "asymmetry": 0.07, "isotope": "87Sr", "quadrupole_coupling_size_MHz": 22.1, "highest_NQR_line_MHz": 3.69}, "Cu": {"Vzz_1e21_V_per_m2": 1.84, "asymmetry": 0.9, "Vzz_axis": "at 86° to its shortest bond (to Zn)", "isotope": "63Cu", "quadrupole_coupling_size_MHz": 9.8, "highest_NQR_line_MHz": 5.52}, "Zn1": {"Vzz_1e21_V_per_m2": 3.89, "asymmetry": 0.77, "isotope": "67Zn", "quadrupole_coupling_size_MHz": 11.5, "highest_NQR_line_MHz": 3.15}, "Zn2": {"Vzz_1e21_V_per_m2": -5.76, "asymmetry": 0.53, "isotope": "67Zn", "quadrupole_coupling_size_MHz": 17.0, "highest_NQR_line_MHz": 4.86}, "Zn3": {"Vzz_1e21_V_per_m2": -5.13, "asymmetry": 0.69, "isotope": "67Zn", "quadrupole_coupling_size_MHz": 15.1, "highest_NQR_line_MHz": 4.21}}}, "structure": {"cell": {"a": 11.6, "b": 4.492, "c": 15.581, "beta": 109.13}, "sites": [["Sr", "4i", 0.0247, 0, 0.3903], ["Sr", "4i", 0.1075, 0, 0.9203], ["Sr", "4i", 0.2505, 0, 0.2386], ["Cu", "4i", 0.2665, 0, 0.6067], ["Zn", "4i", 0.3182, 0, 0.4602], ["Zn", "4i", 0.4085, 0, 0.9209], ["Zn", "4i", 0.4438, 0, 0.7601]], "relaxed_in": "r²SCAN", "starting_structure": "a calculated one from the Alexandria database"}, "ground_state": {"method": "r²SCAN", "program": "dft", "energy_above_hull_meV_per_atom": 24, "magnetic_order": "none"}, "notes_on_the_results": {"notes": ["At Cu, a coarser mesh of k-points changes the gradient by 9%.", "By Löwdin's projections, Cu's d orbitals hold 9.80 electrons, and dxy + dx²−y² − (dxz + dyz)/2 − dz² is −0.01, with z along the axis of Vzz. These counts move charge from anions to cations, so they compare only between sites with like neighbours, and to about 0.03 electron. A positive imbalance makes Vzz more positive, but uneven p orbitals, which aren't counted, often outweigh it.", "At Sr1, Sr2, Sr3, Zn1, Zn2 and Zn3, a coarser mesh of k-points may change the gradient by up to a quarter, or by 0.04 × 10²¹ V/m² where it is small.", "Where the asymmetry is near 1, Vzz's sign and axis say little."]}, "run_times": {"this_property": ["r²SCAN single point with electric field gradients, 2 runs (14 atoms): 20 s (288 k-points) and 34 s (540 k-points) on 16 vCPUs (AMD EPYC).", "r²SCAN single point (14 atoms, 288 k-points): 34 s on 16 vCPUs (AMD EPYC).", "Together these used 23 vCPU-minutes."]}}